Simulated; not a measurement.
{"formula": "MgMnAu4Al2", "space_group": "R-3m", "property": "relaxed structure and formation energy", "method": {"name": "r²SCAN", "program": "our DFT code", "known_error": "On magnetic metals in our tests, it missed measured formation enthalpies by 0.08 eV per atom and volumes by 2% on average. Its competing phases and elements may have used any of our builds. Put on one zero, their energies agreed within 0.13 meV per atom in nine of ten, but about one magnetic run in fifty ended in another state."}, "notes": ["A learned potential took the relaxation's first steps, and DFT finished it. No distortion of lower symmetry was looked for, except any that an order of spins or orbitals brings, so the crystal may be unstable against one.", "The values with spin–orbit coupling rest on a further run, with no atom moved and the spins started along c. All the others leave it out. In our tests on six compounds, our DFT code and VASP differed by 0.01 eV per atom on average in the coupling's effect on the formation energy.", "The hull is built from a list of measured and predicted phases of these elements, in the same method. Most of those were relaxed by a learned potential and then loosely by DFT, which in a few left the potential's cell as it was.", "In our tests the cohesive energies of 22 transition metals missed by 0.4 eV per atom on average, and a compound carries its elements' errors in proportion.", "The states at the Fermi level are averaged over about 0.1 eV.", "A label such as Au1 counts that element's sites, in the structure's order.", "Our list of phases has no other structure of this formula, so none was compared.", "r²SCAN can give a metal moments that are too large, or that the real one lacks, and can choose the wrong order."], "structure": {"cell": {"a": 4.524, "c": 22.165}, "sites": [["Mg", "3a", 0, 0, 0], ["Mn", "3b", 0, 0, 0.5], ["Au", "6c", 0, 0, 0.1253], ["Au", "6c", 0, 0, 0.3757], ["Al", "6c", 0, 0, 0.2489]], "relaxed_in": "r²SCAN", "before_relaxation": {"source": "a calculated one from the Alexandria database", "space_group": "R-3m", "cell": {"a": 4.543, "c": 22.442}, "sites": [["Mg", "3a", 0, 0, 0], ["Mn", "3b", 0, 0, 0.5], ["Au", "6c", 0, 0, 0.1256], ["Au", "6c", 0, 0, 0.3764], ["Al", "6c", 0, 0, 0.2485]]}}, "values": {"formation_energy_eV_per_atom": -0.429, "energy_above_hull_meV_per_atom": 29, "cohesive_energy_eV_per_atom": 3.66, "band_gap_eV": 0.0, "states_at_fermi_level_per_eV_per_atom": 0.25, "unenhanced_sommerfeld_coefficient_mJ_per_K2_per_mol_of_atoms": 0.59, "density_g_per_cm3": 11.68, "volume_Å3_per_atom": 16.37, "magnetic_order": "antiferromagnetic", "kind_of_order_is_decided_in_this_method": true, "net_moment_μB_per_formula_unit": 0.0, "formation_energy_with_spin_orbit_eV_per_atom": -0.447, "band_gap_with_spin_orbit_eV": 0.0, "states_at_fermi_level_with_spin_orbit_per_eV_per_atom": 0.26, "dimensions_of_bonding": 3, "is_polar": false, "nearest_neighbours_Å": {"Au–Al": 2.74, "Mn–Au": 2.76, "Mg–Au": 2.78}, "neighbours": {"Mg": "8 Au at 2.78 Å and 6 Al at 3.21 Å", "Mn": "8 Au (2 at 2.76 and 6 at 2.77 Å) and 6 Al at 3.19 Å", "Au1": "4 Al (1 at 2.74 and 3 at 2.76 Å), 3 Mn at 2.77 Å, 1 Mg at 2.78 Å and 6 Au at 3.19 Å", "Au2": "1 Mn at 2.76 Å, 4 Al (3 at 2.77 and 1 at 2.81 Å), 3 Mg at 2.78 Å and 6 Au (3 at 3.19 and 3 at 3.22 Å)", "Al": "8 Au at 2.74 to 2.81 Å, 3 Mn at 3.19 Å and 3 Mg at 3.21 Å"}, "lowest_mixture_of_other_formulas": [{"formula": "MgAu2Al", "space_group": "P6_3/mmc", "share_of_atoms": 0.5, "formation_energy_eV_per_atom": -0.532, "structure_is_by_analogy": true}, {"formula": "Mn2Au3", "space_group": "I4/mmm", "share_of_atoms": 0.312, "formation_energy_eV_per_atom": -0.326, "structure_is_from": "Alexandria"}, {"formula": "AuAl2", "space_group": "Fm-3m", "share_of_atoms": 0.188, "formation_energy_eV_per_atom": -0.483, "structure_is_from": "the Materials Project"}], "energy_above_that_mixture_meV_per_atom": 29}, "notes_on_the_results": {"notes": ["The formation energy is relative to hcp Mg, antiferromagnetic δ-Mn (lower in r²SCAN than its usual form), fcc Au and fcc Al."]}, "run_times": {"relaxation_and_ground_state": ["The learned potential PET-OMat, first guess at the structure, which DFT may not use (8 atoms): 8 s on 4 vCPUs (AMD EPYC).", "Our DFT code, r²SCAN single point, 3 runs (spin-polarised): from 9 s (8 atoms, 64 k-points) to 23 s (16 atoms, 128 k-points, light settings) on 4 vCPUs (AMD EPYC), summing to 44 s.", "Our DFT code, r²SCAN single point, 4 runs (spin-polarised): from 9 s (8 atoms, 864 k-points) to 20 s (16 atoms, 432 k-points) on 16 vCPUs (AMD EPYC), summing to 52 s.", "Our DFT code, r²SCAN relaxation (8 atoms, 256 k-points, spin-polarised, 5 steps): 11 s on 16 vCPUs (AMD EPYC).", "Our DFT code, r²SCAN single point with band energies (16 atoms, 432 k-points, bands at 104 k-points, spin-polarised): 38 s on 16 vCPUs (AMD EPYC).", "Our DFT code, r²SCAN single point with density of states (16 atoms, 100 k-points, 800-point k-mesh for the density of states, spin-polarised): 21 s on 16 vCPUs (AMD EPYC).", "Our DFT code, r²SCAN+SOC single point with density of states (16 atoms, 100 k-points, 800-point k-mesh for the density of states): 62 s on 16 vCPUs (AMD EPYC).", "Together these used 53 vCPU-minutes."]}}